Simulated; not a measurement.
{"formula": "BaAu4Sn4", "space_group": "C2/m", "property": "Bader charges", "method": {"name": "r²SCAN, with Bader's analysis of the density", "program": "our DFT code", "known_error": "In our tests on over 100 crystals, our DFT code's and VASP's mean charges of an element differed by 0.01 e in the median, and by about 0.3 e at most, in perchlorates, where our DFT code's match a calculation with all the electrons."}, "notes": ["Sites are numbered by element in the order of the structure's list, and are given only where an element's atoms differ by 0.05 e or more.", "A Bader charge is not an oxidation state: in a salt it's usually smaller, and in an alloy it also counts how the atoms share the space.", "Our own script averages the atoms' charges, and gives any maximum of the density on a bond between two like atoms of a non-metal or metalloid to those atoms.", "Electrons between the atoms, as in an electride, count as an atom's unless the density has a maximum there.", "The values leave out spin–orbit coupling."], "structure": {"cell": {"a": 12.783, "b": 4.866, "c": 9.906, "beta": 129.87}, "sites": [["Ba", "2a", 0, 0, 0], ["Au", "4i", 0.2976, 0, 0.6718], ["Au", "4i", 0.4274, 0, 0.2024], ["Sn", "4i", 0.1996, 0, 0.8471], ["Sn", "4i", 0.3505, 0, 0.4391]], "relaxed_in": "r²SCAN", "starting_structure": "a calculated one from the Alexandria database"}, "values": {"mean_charges_e": {"Ba": 1.37, "Au": -0.85, "Sn": 0.5}, "charges_of_unlike_sites_e": {"Au1": -0.79, "Au2": -0.9}, "mean_basin_volumes_Å3": {"Ba": 27.2, "Au": 28.0, "Sn": 24.4}}, "ground_state": {"method": "r²SCAN", "program": "our DFT code", "energy_above_hull_meV_per_atom": 59, "magnetic_order": "none"}, "run_times": {"this_property": ["Our DFT code, r²SCAN single point with Bader charges (9 atoms, 375 k-points): 17 s on 16 vCPUs (AMD EPYC)."]}}